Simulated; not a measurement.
{"step": "PH3* → PH2* + H*", "face": "η₂-CuAl(001)", "about": "Part of a network of reactions for the thermal atomic layer deposition of CuAl on itself. The slab was cut from the crystal at rev-vdW-DF2's lattice (a = 12.064, b = 4.085, c = 6.914 Å), and is 11.3 Å thick, with its lowest 70% of atoms held and Al and Cu outermost. That cell is monoclinic, with β = 124.9°. In rev-vdW-DF2 it had the lowest surface energy of 43 endings of 6 low-index faces that aren't polar, each in its smallest cell, at chemical potentials midway between those of the film's equilibria with its two neighbouring solids. In rev-vdW-DF2's tests of this slab with Cl, CO and an adatom, a finer k-mesh than the energies' moved an energy of adsorption by up to 0.02 eV (1.6%), a wider cell (where the site was the same) by 0.01 eV (1.1%), and more held layers by 0.05 eV (3.6%), where the percentages are of those energies' mean size. The film is taken to be this form of the crystal, though it may grow in another, or be amorphous.", "method": "Plane-wave PAW DFT in our DFT code. rev-vdW-DF2 made the structures and vibrations, from starts that learned potentials proposed, and r²SCAN+rVV10, optB88-vdW and RPBE are single points on those structures. optB88-vdW is close kin to rev-vdW-DF2, so their agreement shows little, and RPBE has no dispersion, so it binds large fragments too weakly. A star marks what is adsorbed. Each fragment is alone in its cell on a clean face, where a film that grows is crowded and rough. Energies are electronic, with no zero-point energy unless they say so. The slab is Al60Cu55, with its lowest 80 atoms held, in a cell of 1.23 nm² by 27.5 Å, with a dipole correction. Its k-mesh is 2×2 shifted for structures and 3×3 shifted for energies, which are extrapolated from a Gaussian smearing of 0.2 eV. Each energy had a search for lower electronic states. rev-vdW-DF2's also tested for a magnet, and the other methods have spin only where it found one. Wavenumbers are with the slab held still, so by the reduced mass the stretch of a bond to one of its atoms is too low, by up to about half where that atom is much the lighter. Reactants and products are each at their lowest found, and apart, from runs that aren't among those timed here. Free molecules and solids were relaxed in rev-vdW-DF2 too, in cells and meshes of their own, and each method has one cutoff for them and the slab. Atoms count as bonded within 1.22 times the sum of their covalent radii plus 0.1 Å, and hollows of different stacking aren't told apart.", "search": "The learned potential PET-MAD began 18 scans and 40 guesses with the bonds half made, and refined the lowest, which it also tried at 24 other places. Another learned potential climbed from 32 copies of the lowest tops. DFT tried 2 of the lowest paths, and a lower one may exist. Moves between sites and conformers are taken to be faster than the step. One calculator jumped between all these structures, which is the likely cause of any warning on its trajectory's energy.", "known_errors": ["Against 15 barriers of small molecules on Ru, Rh, Ir and NiAl, derived from measurements (three are those of functionals that match molecular beams, one of them RPBE), the mean absolute error was 0.41 eV (46% of the mean size) in rev-vdW-DF2, 0.50 (55%) in r²SCAN+rVV10, 0.35 (39%) in optB88-vdW and 0.16 (18%) in RPBE. On average rev-vdW-DF2 put the 7 from the gas 0.56 eV (77%) too low, the 5 splittings on the surface 0.29 eV (31%) too low and the 3 recombinations 0.28 eV (22%) too high. In rev-vdW-DF2, 29 differences between them of over 0.2 eV (0.87 on average) were 58% off, and 86% had the right sign. So rev-vdW-DF2 missed our pass mark (0.2 eV and 25%, with differences under 50% off and 85% right in sign). RPBE met it. Trends between faces are barely tested. No measured case had a halogen, a precursor or a large ligand, or was on Mo or a silicide.", "A random 162 steps were searched again on PET-MAD alone, about three times as hard and from another seed. In rev-vdW-DF2 its top was over 0.1 eV lower (about 14% of a typical barrier) in 24, and that much higher in 11. Only 10 of the lower ones were converged saddles that lead to the products, and those were at most 0.5 eV lower.", "As a test of the program alone, VASP made r²SCAN+rVV10 single points on the same structures for 1099 steps of smaller fragments without spin. Its barriers differed from our DFT code's by a mean 0.004 eV (0.6% of their mean size), and by at most 0.03."], "outcome": "The top is a saddle that was converged on DFT's forces, with a negative curvature along its mode. DFT relaxations from its two sides gave the structures before and after it. Those could stop at 0.05 eV/Å, so either may be a shelf and no true minimum.", "top_above_the_reactants_eV": {"rev-vdW-DF2": 0.51, "r²SCAN+rVV10": 0.65, "optB88-vdW": 0.49, "RPBE": 0.58, "range": "0.16 eV, 29% of their mean size (0.16 eV without RPBE)"}, "top_above_the_free_molecule_eV": {"rev-vdW-DF2": -0.17, "r²SCAN+rVV10": -0.1, "optB88-vdW": -0.22, "RPBE": 0.31, "range": "0.53 eV, 265% of their mean size (0.12 eV without RPBE)", "signs": "differ, but only by RPBE's"}, "reaction_energy_eV": {"rev-vdW-DF2": -0.79, "r²SCAN+rVV10": -0.74, "optB88-vdW": -0.86, "RPBE": -0.71, "range": "0.15 eV, 19% of their mean size (0.12 eV without RPBE)", "signs": "agree"}, "rates": {"about": "By transition-state theory, at kT/h over the highest in free energy of the top and the two sides, with no tunnelling, diffusion or count of equivalent paths. Where two fragments meet, a constant is per site, and is to be multiplied by both coverages. The adsorbate's atoms vibrate harmonically on a rigid slab, with imaginary modes and those under 50 cm⁻¹ raised to that, which understates the entropy of what is loosely bound.", "°C": [200, 300, 400], "forward": {"rev-vdW-DF2_zero_point_change_to_the_top_eV": -0.13, "rev-vdW-DF2_prefactor_over_the_top_at_300_°C_per_s": "1.2e+12", "log10_rate_constant_per_s": {"rev-vdW-DF2": [8.0, 8.8, 9.3], "r²SCAN+rVV10": [6.5, 7.5, 8.2], "optB88-vdW": [8.2, 8.9, 9.4], "RPBE": [7.3, 8.1, 8.8], "range": [1.7, 1.4, 1.2], "range_without_RPBE": [1.7, 1.4, 1.2]}}, "backward": {"rev-vdW-DF2_zero_point_change_to_the_top_eV": -0.07, "rev-vdW-DF2_prefactor_over_the_top_at_300_°C_per_s": "1.3e+13", "log10_rate_constant_per_s": {"rev-vdW-DF2": [0.0, 2.4, 4.0], "r²SCAN+rVV10": [-1.0, 1.5, 3.2], "optB88-vdW": [-0.6, 1.8, 3.5], "RPBE": [0.1, 2.4, 4.0], "range": [1.1, 0.9, 0.8], "range_without_RPBE": [1.0, 0.9, 0.8]}}, "from_the_gas": {"about": "Of an ideal gas that is trapped at every collision, and then either leaves or takes this step, on 15 sites a nm².", "collisions_per_site_and_s_at_10_Pa": [14000.0, 13000.0, 12000.0], "log10_chance_per_collision": {"rev-vdW-DF2": [-0.8, -1.0, -1.2], "r²SCAN+rVV10": [-1.5, -1.7, -1.8], "optB88-vdW": [-0.4, -0.7, -0.9], "RPBE": [-5.8, -5.2, -4.8], "range": [5.4, 4.5, 3.9], "range_without_RPBE": [1.1, 1.0, 0.9]}}}, "in_rev-vdW-DF2": {"apart": {"PH3*": "P to 1 Al", "H*": "H to 1 Al", "PH2*": "P to 2 Al"}, "along_the_path": {"before": {"eV_against_the_top_on_the_structures_mesh": -0.49, "parting_P1–H3_Å": 1.43, "bonded": "P to 1 Al"}, "top": {"eV_against_the_top_on_the_structures_mesh": 0.0, "parting_P1–H3_Å": 1.7, "bonded": "P to 1 Al; H to 1 Al"}, "after": {"eV_against_the_top_on_the_structures_mesh": -0.61, "parting_P1–H3_Å": 2.92, "bonded": "P to 1 Al; H to 1 Al"}}, "at_the_top": {"bonds_to_the_slab_Å": {"P1–Al(s)": [2.39], "H3–Al(s)": [1.89]}, "own_bonds_Å": {"P1–H2": 1.42, "P1–H3": 1.7, "P1–H4": 1.44}, "bader_charge_e": -0.71, "bader_charges_e": {"P1": 0.55, "H2": -0.46, "H3": -0.38, "H4": -0.42}, "work_function_eV": {"clean": 4.09, "with_it": 4.06}, "largest_move_of_a_slab_atom_Å": 0.31, "wavenumbers_cm-1": "766i 67 148 236 339 439 545 813 901 1052 2202 2328", "structure_Å": "P1 0.00 0.00 2.25; H2 -1.24 -0.43 2.80; H3 0.40 -1.58 1.77; H4 0.41 0.86 3.33; Al(s) -0.06 1.03 0.09; Al(s) 0.17 -2.64 0.23"}}, "notes": ["No barrier was sought between the gas and its adsorbed state."], "run_times": ["a search for a fragment's poses with the learned potential PET-MAD (119 atoms): 164 s on 16 vCPUs (AMD EPYC).", "a search for a step's saddles with the learned potential PET-MAD (119 atoms): 749 s on 16 vCPUs (AMD EPYC).", "rev-vdW-DF2 search for a saddle and its ends in our DFT code, with the learned potential PET-MAD choosing the steps (119 atoms): 1,014 s on 16 vCPUs (Intel Xeon).", "rev-vdW-DF2 relaxation of a slab in our DFT code (115 atoms): 109 s on 16 vCPUs (Intel Xeon).", "rev-vdW-DF2 single point on a slab in our DFT code, with a search for lower electronic states, 3 runs (115 to 119 atoms): 61 to 1,177 s each on 16 vCPUs (Intel Xeon).", "r²SCAN+rVV10 single point on a slab in our DFT code, with a search for lower electronic states, 2 runs (115 to 119 atoms): 171 to 276 s each on 16 vCPUs (AMD EPYC, Intel Xeon).", "optB88-vdW single point on a slab in our DFT code, with a search for lower electronic states, 2 runs (115 to 119 atoms): 52 to 266 s each on 16 vCPUs (AMD EPYC, Intel Xeon).", "RPBE single point on a slab in our DFT code, with a search for lower electronic states, 2 runs (115 to 119 atoms): 43 to 65 s each on 16 vCPUs (AMD EPYC).", "searches for saddles and their ends with a learned potential, and not DFT (119 atoms): 17 s on one shared H100.", "rev-vdW-DF2 force constants of an adsorbate by finite differences in our DFT code (119 atoms): 372 s on 16 vCPUs (AMD EPYC)."]}